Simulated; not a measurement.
{"formula": "C12H32Br2CuO10", "space_group": "P-1", "property": "magnetic ordering temperature, exchange couplings and magnons", "method": {"name": "r²SCAN+rVV10 fit to collinear orders' energies, with a classical Monte Carlo", "program": "The DFT code and UppASD 6.0.2", "known_error": "Our tests had too few crystals with such spins to give its error."}, "notes": ["These values belong to the calculated collinear order, which may well not be the real one, and another order would have others.", "The couplings are from the energies of collinear orders, with the relaxed crystal held. 14 runs were made, in cells of up to 114 atoms. The k-meshes have 12 points.", "This fit gave KCuF₃ five times its measured temperature, so with spins on Cu its temperatures may be far too high.", "The model leaves out anisotropy, which can hold a collinear order against a small gain.", "The Curie–Weiss temperature is much rougher than an ordering temperature, and can have the wrong sign where couplings compete.", "A coupling's neighbours are the number of such pairs that an atom of its first site has, on average.", "With the same couplings, quantum spins S would have mean-field and Curie–Weiss temperatures (S + 1)/S times as large as these classical ones.", "The remaining notes are on the crystal's structure and ground state.", "r²SCAN binds monovalent Cu in oxides too weakly against divalent Cu and the metal, by about 0.1 eV for each Cu atom in our test against measurement. So it makes Cu₂O unstable against CuO and Cu, though the real one is stable. r²SCAN binds monovalent Cu in halides too weakly against divalent Cu and the metal, by 0.3 to 0.5 eV for each Cu atom in our tests against measurement. So it makes the real CuCl, CuBr and CuI unstable, and halides with less Cu too stable.", "Without a U, the gap in r²SCAN+rVV10 of a compound with moments on an open d shell can be several times too narrow.", "r²SCAN+rVV10 can choose the wrong magnetic order, or give one to a crystal that really has none."], "caution": "Some of these results are doubtful; see the notes after them.", "values": {"curie_temperature_K": null, "mean_field_temperature_K": null, "curie_weiss_temperature_K": -2.2, "model_keeps_the_order": false, "magnon_bandwidth_meV": null, "mean_spins_with_what_they_induce_μB": {"Cu": 1.0}, "chief_couplings": [{"pair": "Cu–Cu", "distance_Å": 8.26, "neighbours": 2, "J_meV": -0.28}, {"pair": "Cu–Cu", "distance_Å": 9.21, "neighbours": 2, "J_meV": -0.01}]}, "structure": {"cell": {"a": 7.113, "b": 8.261, "c": 9.855, "alpha": 73.8, "beta": 68.43, "gamma": 73.18}, "sites": [["Cu", "1a", 0, 0, 0], ["H", "2i", 0.0526, 0.9107, 0.4188], ["H", "2i", 0.0692, 0.736, 0.6642], ["H", "2i", 0.1821, 0.735, 0.326], ["H", "2i", 0.1642, 0.5588, 0.5704], ["H", "2i", 0.1957, 0.0648, 0.7139], ["H", "2i", 0.2545, 0.9881, 0.1486], ["H", "2i", 0.2325, 0.8623, 0.7825], ["H", "2i", 0.2696, 0.2876, 0.0999], ["H", "2i", 0.28, 0.4242, 0.295], ["H", "2i", 0.3154, 0.1387, 0.4711], ["H", "2i", 0.2776, 0.4852, 0.7918], ["H", "2i", 0.4874, 0.8843, 0.1941], ["H", "2i", 0.4352, 0.1968, 0.5451], ["H", "2i", 0.4588, 0.4804, 0.1171], ["H", "2i", 0.5325, 0.1794, 0.0788], ["H", "2i", 0.4925, 0.4889, 0.6253], ["C", "2i", 0.2055, 0.8368, 0.3663], ["C", "2i", 0.2095, 0.657, 0.6008], ["C", "2i", 0.326, 0.952, 0.2372], ["C", "2i", 0.3871, 0.2341, 0.1573], ["C", "2i", 0.3548, 0.5681, 0.6904], ["C", "2i", 0.4206, 0.3737, 0.2106], ["O", "2i", 0.1354, 0.9737, 0.7972], ["O", "2i", 0.3211, 0.103, 0.2822], ["O", "2i", 0.298, 0.1819, 0.5582], ["O", "2i", 0.3162, 0.7637, 0.4709], ["O", "2i", 0.4156, 0.6963, 0.7267], ["Br", "2i", 0.0387, 0.6937, 0.0739]], "relaxed_in": "r²SCAN+rVV10", "starting_structure": "a measured one from the Crystallography Open Database"}, "ground_state": {"method": "r²SCAN+rVV10", "program": "dft", "energy_above_hull_meV_per_atom": 163, "magnetic_order": "ferromagnetic", "kind_of_order_is_decided_in_this_method": false}, "notes_on_the_results": {"notes": ["They are fitted to E = −Σ J e·e over pairs of unit vectors, so a positive J favours parallel spins. There are 4 couplings, out to 9.8 Å, which take in those of longer bonds. Of the couplings, 2 are too small to tell from none, and taken as none. The fit misses the energies by 0.00 meV per spin, where those energies span 0.57 meV per spin. One of the orders lies 0.56 meV per spin below the calculated order.", "All of one atom's couplings add up to: Cu −0.56 meV.", "Cooled in UppASD, the model ends in a spiral or canted state, 0.56 meV per spin below this order. In that state the Cu–Cu pairs at 8.26 Å that are parallel in this order have a mean cosine of −1.00, and the Cu–Cu pairs at 9.21 Å that are parallel in this order have a mean cosine of −1.00.", "In a classical Monte Carlo (UppASD) the cooled state orders at 0.34 K, against 2.2 K in mean field. Since that state isn't the collinear order that was calculated, neither of its temperatures is given as a value. In one direction its order has next to no stiffness, since its layers or chains are hardly coupled or since couplings cancel, and a lone layer or chain of such spins never quite orders. So the Monte Carlo's figure is only an estimate: the temperature at which the order spreads across the finite sample that was simulated, or across one of its layers. Whether and where the real crystal orders would depend on its anisotropy and on quantum fluctuations, which are left out.", "The remaining notes are on the crystal's structure and ground state.", "The crystal's relaxation moved far from the starting structure.", "Its volume ends 9% smaller than in the measured structure from which it began. The calculation leaves out thermal and zero-point expansion.", "The magnetic order is undecided, since the lowest states are too close to rank with confidence. The spins lie 7.1 Å or more apart and hardly couple, so they would be paramagnetic at all but the lowest temperatures.", "The gap depends on the order: in r²SCAN+rVV10 and on the same k-points, another state, with opposed spins and no net moment, has a gap that is 0.11 eV wider."]}, "run_times": {"this_property": ["r²SCAN+rVV10 single point, 14 runs (114 atoms, 12 k-points, spin-polarised): 17 to 49 s each on 16 vCPUs (Intel Xeon), summing to 6.8 min.", "UppASD, classical Heisenberg Monte Carlo temperature scan with the model's ground state (1 spin and 2 couplings per cell, supercells of some thousands of spins): 36 s on 16 vCPUs (Intel Xeon).", "Together these used 2.0 vCPU-hours."]}}